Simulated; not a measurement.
{"formula": "Fe2Co2Al", "space_group": "R-3m", "property": "magnetic moments under pressure", "method": {"name": "r²SCAN, from cells of slightly less and more volume with the shape and atoms relaxed, at 0 K", "program": "dft", "known_error": "In our tests of r²SCAN on three strongly magnetic metals, the net moment's fall with pressure was within 12% of the measured one in two of them, but three times too small in YFe₂, and in 29 crystals whose d ln m/d ln V was 1 or more, another meta-GGA found no magnetic order in half, and typically differed by a factor of two in the rest."}, "notes": ["The remaining notes are on the crystal's structure and ground state.", "r²SCAN puts the magnetic metals Cr, Fe and Co too low in energy beside many of their compounds, so one that has been made can seem unstable, most of all where that element is among its competing phases.", "r²SCAN can give a metal moments that are too large, or that the real one lacks, and can choose the wrong order."], "values": {"log_moment_slope_with_log_volume": 0.65, "hydrostatic_bulk_modulus_GPa": 170}, "structure": {"cell": {"a": 4.01, "c": 12.512}, "sites": [["Fe", "6c", 0, 0, 0.2072], ["Co", "6c", 0, 0, 0.4031], ["Al", "3a", 0, 0, 0]], "relaxed_in": "r²SCAN", "starting_structure": "a calculated one from the Alexandria database"}, "ground_state": {"method": "r²SCAN", "program": "dft", "energy_above_hull_meV_per_atom": 40, "magnetic_order": "ferromagnetic"}, "notes_on_the_results": {"notes": ["With 2% less and more volume (steps of 0.02 in ln V), and the shape and atoms relaxed, in the same magnetic order, the pressure changes by +3.50 and −3.29 GPa, which is a bulk modulus of 170 GPa. Each 1% of volume changes a by 0.34% and c by 0.31%.", "The integral of the spin density's size, which is 1.97 μB per atom, changes by −1.39% when squeezed and by +1.22% when stretched, so d ln m/d ln V is 0.65. The net moment changes by −0.119 and +0.098 μB per formula unit."]}, "run_times": {"this_property": ["r²SCAN relaxation in a fixed cell, 5 runs (5 atoms, 1,600 k-points, spin-polarised): from 9 s (1 step) to 12 s (3 steps) on 16 vCPUs (AMD EPYC), summing to 54 s."]}}